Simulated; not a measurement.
{"material": "rutile TiO₂ with 1 Gd for Ti and 1 interstitial H in 16 formula units, in the lowest arrangement found, stress-free", "wanted": "its energy against competing phases", "series": ["rutile TiO₂ with 1 M for Ti and 1 interstitial H in 16 formula units, in the lowest arrangement found, stress-free: M changes", "rutile TiO₂ with n times 1 Gd for Ti and 1 interstitial H, in the lowest arrangement found, stress-free: the share changes", "rutile TiO₂ with 1 Gd for Ti in 16 formula units, made neutral, in the lowest arrangement found, stress-free: what makes it neutral changes"], "method": "Plane-wave PAW DFT in VASP 6.6.1 (a patched build, r10), at 0 K and without spin, in a neutral periodic cell, Ti₁₅GdHO₃₂. It has a cutoff of 600 eV, mostly the GW potentials, a correction for Pulay stress, and 8 k-points, moved a quarter of a step off Γ. The 4f shell of Gd is held in the core. The learned potential PET-MAD relaxed all 10 distinct arrangements of the added and missing atoms. It then searched for distortions from 214 shaken starts, and PBEsol relaxed its lowest 6 minima and went on from the lowest. The arrangements had two searches, of which the second and longer favoured symmetric ones, and replaced the first only if PBEsol put it 3 meV per formula unit lower. Each functional relaxed the atoms and the lattice itself, and went on downhill wherever a vibration at Γ was unstable, alone or with a strain, whose stiffness was taken from the learned potential. So only distortions with this cell's period were tried. Each other phase has its own search and relaxations, in a cell and on a k-mesh of its own. HSE06's energies are for the r²SCAN+rVV10 structures, as PBEsol's on a fine k-mesh plus the hybrid's change from it on a coarse one.", "definitions": "A formula unit is that of the undoped host, TiO₂, with its share of any added or missing atoms. Energies have no zero-point or thermal part, and no surfaces. A cell's framework is the bonds of the cations on Ti's sites, up to 1.3 times each one's mean length. The cell counts as its phase while it keeps most of the ideal framework's bonds, gains few others, and keeps roughly its shape, so it may be tilted, distorted, or rebuilt around a dopant. Coordinations are Hoppe's effective ones.", "known_errors": ["Against measurements, where the first method is judged by marks that were set beforehand.", "The enthalpy from undoped rutile to anatase, brookite and α-PbO₂-type TiO₂, in r²SCAN+rVV10, PBEsol, the LDA and HSE06: 3 changes are off by 169%, 287%, 240% and 305% of their mean size (mark 50%); the sign is right in 0, 0, 0 and 0 of 3 (mark 100%). That misses.", "Every method here puts undoped anatase, brookite and α-PbO₂-type TiO₂ below rutile, though all three are measured to lie above it.", "In four cases, finer k-meshes moved these energies by up to 1.5 meV per formula unit (6% of that difference), and HSE06's by up to 4 meV (1% of that one).", "A doped cell is one arrangement, and not an average over them. So the arrangement, and the cell's shape, can decide the sign of a change, and of a trend with the share.", "The learned potential slightly favours polar forms. Of the first 135 cells that were searched again from another seed, two ended lower, by 1 and 4 meV per formula unit. "], "the anatase phase's energy over the rutile one's, in meV per formula unit": {"r²SCAN+rVV10": 7.5, "PBEsol": -50.4, "LDA": -20.8, "HSE06": -84.2, "methods_agree_on_the_sign": "no"}, "changes": {"from": "rutile TiO₂, stress-free", "the anatase phase's energy over the rutile one's, in meV per formula unit": {"r²SCAN+rVV10": 11.8, "PBEsol": 12.4, "LDA": 13.8, "HSE06": 7.1, "methods_agree_on_the_sign": "yes"}}, "each_phase_in_r²SCAN+rVV10": {"rutile": {"space_group": "P1", "a_b_c_A": [4.585, 4.66, 2.998], "volume_per_formula_unit_A3": 32.02, "mean_bond_A_and_coordination": {"Ti": [1.95, 5.7], "Gd": [2.221, 6.0], "H": [0.982, 1.0]}, "framework's_bonds": {"ideal": 96, "lost": 0, "new": 0}, "largest_shift_from_an_ideal_site_A": 0.42, "HSE06_gap_eV": 3.5}, "anatase": {"space_group": "Pm", "a_b_c_A": [3.802, 3.792, 9.76], "volume_per_formula_unit_A3": 35.18, "mean_bond_A_and_coordination": {"Ti": [1.944, 5.8], "Gd": [2.205, 5.9], "H": [0.971, 1.0]}, "framework's_bonds": {"ideal": 96, "lost": 1, "new": 0}, "largest_shift_from_an_ideal_site_A": 0.61, "HSE06_gap_eV": 3.71}}, "run_times": ["a search with the learned potential PET-MAD, 2 runs (49 atoms): 195 to 291 s each on 16 vCPUs (AMD EPYC).", "a search with the learned potential PET-MAD, 2 runs (49 atoms): 325 to 689 s each on 32 vCPUs (AMD EPYC, Intel Xeon).", "PBEsol relaxation in VASP, 13 runs (49 atoms): 393 to 1,358 s each on 32 vCPUs (AMD EPYC, Intel Xeon).", "PBEsol forces on displaced atoms in VASP, 32 runs (49 atoms): 1,381 to 3,219 s each on 32 vCPUs (AMD EPYC, Intel Xeon).", "r²SCAN+rVV10 relaxation in VASP, 4 runs (49 atoms): 948 to 1,450 s each on 32 vCPUs (AMD EPYC).", "PBEsol permittivity and Born charges by perturbation theory in VASP, 3 runs (49 atoms): 1,882 to 3,732 s each on 32 vCPUs (AMD EPYC, Intel Xeon).", "r²SCAN+rVV10 forces on displaced atoms in VASP, 15 runs (49 atoms): 1,160 to 1,952 s each on 32 vCPUs (AMD EPYC, Intel Xeon).", "r²SCAN+rVV10 relaxation under constant forces in VASP, 8 runs (49 atoms): 997 to 3,763 s each on 32 vCPUs (AMD EPYC).", "r²SCAN+rVV10 levels on a fine mesh in VASP (49 atoms): 2,375 s on 32 vCPUs (AMD EPYC).", "PBEsol relaxation under constant forces in VASP, 4 runs (49 atoms): 794 to 1,325 s each on 32 vCPUs (AMD EPYC).", "PBEsol levels on a fine mesh in VASP, 3 runs (49 atoms): 660 to 961 s each on 32 vCPUs (AMD EPYC).", "LDA relaxation in VASP, 3 runs (49 atoms): 573 to 1,230 s each on 32 vCPUs (AMD EPYC, Intel Xeon).", "LDA forces on displaced atoms in VASP, 14 runs (49 atoms): 184 to 2,321 s each on 32 vCPUs (AMD EPYC, Intel Xeon).", "LDA permittivity and Born charges by perturbation theory in VASP (49 atoms): 5,485 s on 32 vCPUs (Intel Xeon).", "LDA relaxation under constant forces in VASP, 2 runs (49 atoms): 817 to 1,142 s each on 32 vCPUs (AMD EPYC, Intel Xeon).", "LDA levels on a fine mesh in VASP (49 atoms): 872 s on 32 vCPUs (AMD EPYC).", "HSE06 single point in VASP, 2 runs (49 atoms): 2,017 to 2,018 s each on 32 vCPUs (AMD EPYC).", "dielectric-dependent hybrid single point in VASP (49 atoms): 1,374 s on 32 vCPUs (Intel Xeon)."]}